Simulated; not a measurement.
{"formula": "Ti2NiB2", "space_group": "Cmmm", "property": "altermagnetism and spin splitting", "method": {"name": "r²SCAN", "program": "dft", "known_error": "Its classing of a given order agreed with a second analysis for all 137 antiferromagnets in our tests, so it is as sure as the calculated order and structure."}, "caution": "The crystal's structure or ground state is in some doubt; see the notes after the results.", "values": {"is_altermagnet": false, "largest_spin_moment_within_a_sphere_μB": 0.23}, "structure": {"cell": {"a": 2.998, "b": 10.703, "c": 3.261}, "sites": [["Ti", "4i", 0, 0.1368, 0], ["Ni", "2c", 0.5, 0, 0.5], ["B", "4j", 0, 0.2941, 0.5]], "relaxed_in": "r²SCAN", "starting_structure": "a calculated one, made by putting other elements into a structure from the Materials Project or the Crystallography Open Database and relaxing it with the learned potential PET-OMat"}, "ground_state": {"method": "r²SCAN", "program": "dft", "energy_above_hull_meV_per_atom": 24, "magnetic_order": "antiferromagnetic", "kind_of_order_is_decided_in_this_method": false}, "notes_on_the_results": {"notes": ["In the calculated order, spins are opposed in all of the Ni–Ni pairs at 3.00 Å and in all at 3.26 Å. The real crystal's pattern can be another.", "It isn't an altermagnet, since a translation takes one spin's atoms to the other's, which makes the two spins' bands the same at every k-point. None of the orders that were searched is one.", "The remaining notes are on the crystal's structure and ground state.", "The magnetic order is undecided, since the lowest states are too close to rank with confidence. Only some starts reach its moments, and DFT often gives such a metal moments that the real one lacks, so this one's may not be real."]}}